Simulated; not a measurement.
{"formula": "LaTaO4", "space_group": "P2_1/c", "property": "point defect", "of": {"defect": "Ti on Ta's site"}, "method": {"name": "HSE06 supercell at one k-point, with the atoms held where r²SCAN left them after a search in PBEsol, and corrected for its size", "program": "VASP 6.6.1, with our DFT code for the band gap and the permittivities, and pydefect 0.10.1 for the correction", "known_error": "Only two deep acceptors' levels were checked, which were 0.06 and 0.13 eV deeper than measured."}, "notes": ["Charges from +3 to −2 were calculated, in a supercell of 48 atoms whose images lie 9.5 Å apart. There, at one mean-value k-point, away from Γ, VASP relaxed 17 defect structures with PBEsol, and then, with r²SCAN, the best at each charge that the defect held. A relaxation stops, often at its first step in the second functional, once it is predicted to gain under 4 meV more in the first or 8 meV in the second, and that gain is counted. One that runs out of steps may have up to 50 meV left. The size correction (after Kumagai and Oba) uses a static permittivity of 28 to 120 by axis.", "Where Ti has a partly filled d or f shell, its levels are less sure, since its structures and spins come from semilocal functionals, and a hybrid too can misplace such a shell.", "This Ti has no valence electron left to give once the defect's charge is −1, so at +1 the further holes are on the host's atoms. Only the nearest neighbours are listed, so longer bonds may be left out.", "In such a compound of Ta, HSE06's gap may be too wide as well as too narrow, and the levels' depths err with it.", "The remaining notes are on the crystal's structure and ground state.", "In a wide-gap oxide of Ti, V, Nb, Ta, Mo or W, the gap in r²SCAN is typically 0 to 15% below the measured edge of absorption, by our tests."], "caution": "Some of these results are doubtful; see the notes after them.", "structure": {"cell": {"a": 7.67, "b": 5.576, "c": 7.822, "beta": 101.4}, "sites": [["La", "4e", 0.1552, 0.2275, 0.4027], ["Ta", "4e", 0.3329, 0.7344, 0.197], ["O", "4e", 0.1183, 0.5171, 0.1686], ["O", "4e", 0.1649, -0.01, 0.1368], ["O", "4e", 0.332, 0.6662, 0.9479], ["O", "4e", 0.4474, 0.083, 0.7894]], "relaxed_in": "r²SCAN", "starting_structure": "a measured one from the Crystallography Open Database"}, "values": {"host_band_gap_eV": 5.03, "stable_charges": [2, 1, -1, -2], "transition_levels": [{"charges": "+2/+1", "above_valence_band_eV": 0.72, "below_conduction_band_eV": 4.31}, {"charges": "+1/-1", "above_valence_band_eV": 1.3, "below_conduction_band_eV": 3.73}, {"charges": "-1/-2", "above_valence_band_eV": 4.42, "below_conduction_band_eV": 0.61}]}, "ground_state": {"method": "r²SCAN", "program": "our DFT code", "energy_above_hull_meV_per_atom": 0, "magnetic_order": "none"}, "notes_on_the_results": {"notes": ["VASP then ran HSE06 on seven of the defect's structures and on the perfect cell, with the atoms held. Those are the states that were stable in r²SCAN or might become so, with any other spin that lay lowest in PBEsol but that neither of the two could hold, and the hybrid hasn't tested any other charge. The valence-band top is the perfect cell's highest level, moved by r²SCAN's step from its k-point to the true top, and the gap of 5.0 eV is HSE06's by our DFT code. These values leave out spin–orbit coupling, which narrows the ground state's gap by 0.05 eV.", "As the Fermi level rises through the gap, the defect's charge goes from +2 to +1, then −1, then −2. (+2/+1) lies 0.72 eV above the valence-band top and 4.31 eV below the conduction-band bottom. (+1/−1) lies 1.30 eV above the valence-band top and 3.73 eV below the conduction-band bottom. It takes more than one electron at once (negative U), and there the charge 0 lies 0.46 eV higher. (−1/−2) lies 4.42 eV above the valence-band top and 0.61 eV below the conduction-band bottom.", "Counting from the valence-band top, the study from r²SCAN's energies, in the same gap, has (+2/+1) at 0.91 eV; (+1/−1) at 1.14 eV; (−1/−2) at 4.43 eV.", "At a charge of −1, it has 6 O at 1.84 to 2.10 Å, where Ta had 6 O at 1.92 to 2.04 Å. At a charge of −2, with one unpaired electron and 81% of the atoms' spin on one Ti, it has 6 O at 1.89 to 2.13 Å, where Ta had 6 O at 1.92 to 2.04 Å. At a charge of +1, it has 6 O at 1.80 to 2.07 Å, where Ta had 6 O at 1.92 to 2.04 Å, and lies 0.3 Å off the site, and one O atom has moved 1.1 Å off its site, and two O have formed a bond of 1.49 Å. At a charge of +2, with one unpaired electron and 84% of the atoms' spin on three O, it has 6 O at 1.79 to 2.10 Å, where Ta had 6 O at 1.92 to 2.04 Å, and lies 0.4 Å off the site, and one O atom has moved 1.1 Å off its site, and two O have formed a bond of 1.41 Å.", "At a charge of +2, HSE06 leaves a force of 2.2 eV/Å, net of any in the perfect cell, on an atom, so that state might gain up to some tenths of an eV by relaxing."]}, "run_times": {"this_property": ["Our DFT code, r²SCAN single point (24 atoms, 32 k-points): 9 s on 4 vCPUs (AMD EPYC 9R45).", "Our DFT code, HSE06 single point with band energies (24 atoms, 18 k-points, bands at 5 k-points): 2.4 min on 16 vCPUs (AMD EPYC).", "Our DFT code, r²SCAN single point with band energies (24 atoms, 54 k-points, bands at 4 k-points): 18 s on 4 vCPUs (Intel Xeon Platinum 8488C).", "Our DFT code, r²SCAN DFPT Γ-point phonons, permittivity and Born charges with their ground state (24 atoms, 32 k-points, further k-points of its own for the field's response): 7.3 min on 4 vCPUs (Intel Xeon Platinum 8488C).", "Our DFT code, r²SCAN DFPT Γ-point phonons with their ground state (24 atoms, 120 k-points): 90 s on 16 vCPUs (AMD EPYC).", "pydefect, finite-size charge corrections, 33 runs: 2 to 4 s each on 4 vCPUs, summing to 80 s.", "Its runs, timed or not, include those on the perfect crystal, and the semilocal search for the defect's structures."]}}